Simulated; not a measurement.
{"formula": "AgCrTiS4", "space_group": "Cm", "property": "Bader charges", "method": {"name": "r²SCAN, with Bader's analysis of the density", "program": "our DFT code", "known_error": "In our tests on over 100 crystals, our DFT code's and VASP's mean charges of an element differed by 0.01 e in the median, and by about 0.3 e at most, in perchlorates, where our DFT code's match a calculation with all the electrons."}, "notes": ["A Bader charge is not an oxidation state: in a salt it's usually smaller, and in an alloy it also counts how the atoms share the space.", "Our own script averages the atoms' charges, and gives any maximum of the density on a bond between two like atoms of a non-metal or metalloid to those atoms.", "The remaining notes are on the crystal's structure and ground state.", "r²SCAN can choose the wrong magnetic order, or give one to a crystal that really has none."], "caution": "The crystal's structure or ground state is in some doubt; see the notes after the results.", "values": {"mean_charges_e": {"Ag": 0.55, "Cr": 1.39, "Ti": 1.86, "S": -0.95}, "mean_basin_volumes_Å3": {"Ag": 18.2, "Cr": 9.5, "Ti": 8.8, "S": 24.0}}, "structure": {"cell": {"a": 14.007, "b": 3.484, "c": 5.982, "beta": 114.79}, "sites": [["Ag", "2a", 0, 0, 0], ["Cr", "2a", 0.2523, 0, 0.2697], ["Ti", "2a", 0.7474, 0, 0.7314], ["S", "2a", 0.1362, 0, 0.48], ["S", "2a", 0.3532, 0, 0.0296], ["S", "2a", 0.6485, 0, -0.0042], ["S", "2a", 0.8617, 0, 0.5324]], "relaxed_in": "r²SCAN", "starting_structure": "a calculated one from the Materials Project"}, "ground_state": {"method": "r²SCAN", "program": "our DFT code", "energy_above_hull_meV_per_atom": 13, "magnetic_order": "antiferromagnetic"}, "notes_on_the_results": {"notes": ["The remaining notes are on the crystal's structure and ground state.", "Another structure of this formula, one from the Materials Project in space group I2_12_12_1, lies 9 meV per atom below the crystal.", "Without a U, the gap in r²SCAN of a compound with moments on an open d shell can be several times too narrow."]}, "run_times": {"this_property": ["Our DFT code, r²SCAN single point with Bader charges (14 atoms, 288 k-points, spin-polarised): 1.8 min on 16 vCPUs (AMD EPYC)."]}}